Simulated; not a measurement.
{"formula": "Be4Te3Se", "space_group": "P-4m2", "property": "refractive index and optical absorption", "method": {"name": "r²SCAN by independent particles, moved to HSE06's gap, without excitons, local fields, phonons or spin–orbit coupling", "program": "dft", "known_error": "In our tests on 54 crystals with direct gaps over 1.2 eV, it missed the refractive index measured below the gap by 3% on average, while Abbe numbers were about a quarter too high, and absorption near the edge was often only half the measured."}, "notes": ["If p, d or f levels of Te form a band edge, spin–orbit coupling mixes them, which can brighten a weak or forbidden transition, though not one that parity forbids, and can shrink the spread between polarisations.", "The onsets share the error of HSE06's gap. In our tests on 150 semiconductors to which it gave 1 to 4 eV, HSE06 missed the measured gap by 0.3 eV on average, and was up to about 1 eV too narrow in ionic ones.", "The remaining notes are on the crystal's structure and ground state.", "The gap in r²SCAN is typically 20 to 30% too narrow, by our tests.", "With spin–orbit coupling a gap in r²SCAN is usually too narrow, so it needn't be nearer the real one than the gap without."], "caution": "Some of these results are doubtful; see the notes after them.", "structure": {"cell": {"a": 3.92, "c": 11.049}, "sites": [["Be", "2g", 0, 0.5, 0.1299], ["Be", "2g", 0, 0.5, 0.6103], ["Te", "1a", 0, 0, 0], ["Te", "2f", 0.5, 0.5, 0.2595], ["Se", "1d", 0, 0, 0.5]], "relaxed_in": "r²SCAN", "starting_structure": "a calculated one, made by putting other elements into a structure from the Materials Project or the Crystallography Open Database and relaxing it with the learned potential PET-OMat"}, "values": {"refractive_index_at_long_wavelengths": 2.56, "electronic_permittivity": 6.55, "refractive_index_at_589_nm": 2.69, "refractive_index_at_589_nm_by_polarisation": {"across c": 2.69, "along c": 2.7}, "birefringence_at_long_wavelengths": 0.007, "birefringence_at_589_nm": 0.012, "abbe_number": null, "onset_of_direct_absorption_at_1_per_μm_eV": 3.72, "onset_above_band_gap_eV": 1.1, "onset_of_direct_absorption_at_10_per_μm_eV": 4.63, "direct_absorption_at_589_nm_per_μm": 0, "efficiency_of_an_ideal_solar_cell_0.5_μm_thick_by_direct_absorption_percent": 1.9}, "ground_state": {"method": "r²SCAN", "program": "dft", "energy_above_hull_meV_per_atom": 28, "magnetic_order": "none"}, "notes_on_the_results": {"notes": ["Every transition is moved up by 0.32 eV, which makes the least direct gap 2.62 eV, as in HSE06. That is also its band gap.", "The transition across r²SCAN's least direct gap, at Γ, is weak: its Kane energy 2|p|²/m is 0.05 eV, as a mean over polarisations (0.07 across c and 0.00 along c). That is summed over the 2 transitions within about 0.03 eV of the lowest. The first transition at that point whose mean Kane energy is 1 eV or more lies 1.99 eV higher.", "Direct absorption that is under 1 per μm, but can still matter in a thick piece, begins at the least direct gap of 2.62 eV.", "Some polarisation reaches 1 per μm at 3.42 eV, and at 3.82 eV all of them do, a spread of 0.41 eV. By axis, it is first reached at 3.82 eV across c and 3.42 eV along c.", "Up to 10 eV, the mean ε₂, smoothed, has a peak of 25 at 5.9 eV.", "The mean index rises by 0.1052 from 656 to 486 nm, for an Abbe number of 16.1, which doesn't count, since the crystal absorbs at or near those wavelengths.", "Sunlight (AM1.5G) offers 4.8 mA/cm² above the band gap of 2.62 eV, of which a film 500 nm thick on a mirror, with no reflection at its front, absorbs 0.9. With only the radiative loss of a perfect absorber with that gap, a film's efficiency would be 1.9%.", "Spin–orbit coupling, which is left out, narrows the least direct gap by 0.29 eV, and may move the onsets by as much."]}, "run_times": {"this_property": ["HSE06 single point with band energies (8 atoms, 50 k-points, bands at 3 k-points): 34 s on 16 vCPUs (Intel Xeon).", "r²SCAN single point with independent-particle optics, 2 runs (8 atoms, 100 k-points): 5 s (1 k-point for the optics, 14 empty bands) and 50 s (33 empty bands) on 4 vCPUs (AMD EPYC).", "Together these used 13 vCPU-minutes."]}}